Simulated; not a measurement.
{"series": "Responses to fields and strains: AlN with 8 Zn on cation sites and 8 X on cation sites, in a cell of 48 formula units, as a film at 0% strain", "what_changes": "the element X", "about": "These values are gathered from the members' own records, and the series may have further members that aren't given here. A pair of members is compared in the methods that have both. The methods disagree on it if two put it in opposite orders, each by more than any stated margin, and it's otherwise too close to tell if one is within that margin. Signs are counted likewise. A percentage is null where the mean size is within the margin. Agreement between methods doesn't show that they're right.", "quantities": [{"quantity": "the wurtzite phase's static permittivity along c", "methods_and_checks": ["DFT, for one domain at 0 K, from structures that the learned potential PET-MAD proposed. Each functional has its own relaxations. Against measurements, the static permittivity of stress-free cells in r²SCAN+rVV10 had errors of −35 to +15% (9 values) in AlN and its alloys."], "members": [{"member": "Ti", "r²SCAN+rVV10": 12.3, "r²SCAN": 12.35, "PBEsol": 13.28, "LDA": 12.98}, {"member": "Zr", "r²SCAN+rVV10": 13.8, "r²SCAN": 13.9, "PBEsol": 14.91, "LDA": 14.53}, {"member": "Hf", "r²SCAN+rVV10": 12.91, "r²SCAN": 12.98, "PBEsol": 13.92, "LDA": 13.6}, {"member": "Si", "r²SCAN+rVV10": 9.68, "r²SCAN": 9.73, "PBEsol": 10.36, "LDA": 10.05}], "agreement": {"margin": 0.05, "all methods": {"on_each_member's_sign": {"agree": 4, "disagree": 0}, "on_each_pair's_order": {"agree": 6, "disagree": 0}}, "r²SCAN against r²SCAN+rVV10": {"on_each_member's_sign": {"agree": 4, "disagree": 0}, "on_each_pair's_order": {"agree": 6, "disagree": 0}, "mean_difference": 0.0675, "mean_absolute_difference_as_percent_of_the_mean_size": 0.6, "mean_absolute_difference_in_changes_between_members_as_percent_of_their_mean_size": 1.3}, "PBEsol against r²SCAN+rVV10": {"on_each_member's_sign": {"agree": 4, "disagree": 0}, "on_each_pair's_order": {"agree": 6, "disagree": 0}, "mean_difference": 0.945, "mean_absolute_difference_as_percent_of_the_mean_size": 7.8, "mean_absolute_difference_in_changes_between_members_as_percent_of_their_mean_size": 10.2}, "LDA against r²SCAN+rVV10": {"on_each_member's_sign": {"agree": 4, "disagree": 0}, "on_each_pair's_order": {"agree": 6, "disagree": 0}, "mean_difference": 0.617, "mean_absolute_difference_as_percent_of_the_mean_size": 5.1, "mean_absolute_difference_in_changes_between_members_as_percent_of_their_mean_size": 8.4}}}, {"quantity": "the wurtzite phase's e33, in C/m²", "methods_and_checks": ["DFT, for one domain at 0 K, from structures that the learned potential PET-MAD proposed. Each functional has its own relaxations. Against measurements, the constants e of stress-free cells in r²SCAN+rVV10 had errors of −13 to +24% (14 values) in AlN and its alloys."], "members": [{"member": "Ti", "r²SCAN+rVV10": 1.61, "r²SCAN": 1.53, "PBEsol": 1.7, "LDA": 1.82}, {"member": "Zr", "r²SCAN+rVV10": 2.09, "r²SCAN": 2.01, "PBEsol": 2.22, "LDA": 2.33}, {"member": "Hf", "r²SCAN+rVV10": 2.11, "r²SCAN": 2.03, "PBEsol": 2.22, "LDA": 2.32}, {"member": "Si", "r²SCAN+rVV10": 1.19, "r²SCAN": 1.14, "PBEsol": 1.26, "LDA": 1.33}], "agreement": {"margin": 0.015, "all methods": {"on_each_member's_sign": {"agree": 4, "disagree": 0}, "on_each_pair's_order": {"agree": 5, "disagree": 0, "too_close_to_tell": 1}}, "r²SCAN against r²SCAN+rVV10": {"on_each_member's_sign": {"agree": 4, "disagree": 0}, "on_each_pair's_order": {"agree": 6, "disagree": 0}, "mean_difference": -0.0725, "mean_absolute_difference_as_percent_of_the_mean_size": 4.1, "mean_absolute_difference_in_changes_between_members_as_percent_of_their_mean_size": 2.8}, "PBEsol against r²SCAN+rVV10": {"on_each_member's_sign": {"agree": 4, "disagree": 0}, "on_each_pair's_order": {"agree": 5, "disagree": 0, "too_close_to_tell": 1}, "mean_difference": 0.1, "mean_absolute_difference_as_percent_of_the_mean_size": 5.7, "mean_absolute_difference_in_changes_between_members_as_percent_of_their_mean_size": 6.2}, "LDA against r²SCAN+rVV10": {"on_each_member's_sign": {"agree": 4, "disagree": 0}, "on_each_pair's_order": {"agree": 5, "disagree": 0, "too_close_to_tell": 1}, "mean_difference": 0.2, "mean_absolute_difference_as_percent_of_the_mean_size": 11.4, "mean_absolute_difference_in_changes_between_members_as_percent_of_their_mean_size": 9.3}}}, {"quantity": "the wurtzite phase's d33 with its plane clamped, in pm/V", "methods_and_checks": ["DFT, for one domain at 0 K, from structures that the learned potential PET-MAD proposed. Each functional has its own relaxations. Against measurements, the constants d of stress-free cells in r²SCAN+rVV10 had errors of −22 to +28% (9 values) in AlN and its alloys."], "members": [{"member": "Ti", "r²SCAN+rVV10": 5.42, "r²SCAN": 5.14, "PBEsol": 6.21, "LDA": 6.36}, {"member": "Zr", "r²SCAN+rVV10": 7.85, "r²SCAN": 7.56, "PBEsol": 9.18, "LDA": 9.18}, {"member": "Hf", "r²SCAN+rVV10": 7.95, "r²SCAN": 7.65, "PBEsol": 9.12, "LDA": 9.08}, {"member": "Si", "r²SCAN+rVV10": 3.07, "r²SCAN": 2.95, "PBEsol": 3.49, "LDA": 3.47}], "agreement": {"margin": 0.05, "all methods": {"on_each_member's_sign": {"agree": 4, "disagree": 0}, "on_each_pair's_order": {"agree": 5, "disagree": 1}}, "r²SCAN against r²SCAN+rVV10": {"on_each_member's_sign": {"agree": 4, "disagree": 0}, "on_each_pair's_order": {"agree": 6, "disagree": 0}, "mean_difference": -0.247, "mean_absolute_difference_as_percent_of_the_mean_size": 4.1, "mean_absolute_difference_in_changes_between_members_as_percent_of_their_mean_size": 3.2}, "PBEsol against r²SCAN+rVV10": {"on_each_member's_sign": {"agree": 4, "disagree": 0}, "on_each_pair's_order": {"agree": 5, "disagree": 1}, "mean_difference": 0.927, "mean_absolute_difference_as_percent_of_the_mean_size": 15.3, "mean_absolute_difference_in_changes_between_members_as_percent_of_their_mean_size": 18.2}, "LDA against r²SCAN+rVV10": {"on_each_member's_sign": {"agree": 4, "disagree": 0}, "on_each_pair's_order": {"agree": 5, "disagree": 1}, "mean_difference": 0.95, "mean_absolute_difference_as_percent_of_the_mean_size": 15.6, "mean_absolute_difference_in_changes_between_members_as_percent_of_their_mean_size": 17.5}}}, {"quantity": "the wurtzite phase's thickness coupling kt², in %", "methods_and_checks": ["DFT, for one domain at 0 K, from structures that the learned potential PET-MAD proposed. Each functional has its own relaxations. Against measurements, the coupling of stress-free cells in r²SCAN+rVV10 had errors of −4 to +94% (7 values) in AlN and its alloys."], "members": [{"member": "Ti", "r²SCAN+rVV10": 7.4, "r²SCAN": 6.7, "PBEsol": 8.3, "LDA": 9.1}, {"member": "Zr", "r²SCAN+rVV10": 11.8, "r²SCAN": 11.0, "PBEsol": 13.4, "LDA": 14.2}, {"member": "Hf", "r²SCAN+rVV10": 12.8, "r²SCAN": 11.9, "PBEsol": 14.1, "LDA": 14.9}, {"member": "Si", "r²SCAN+rVV10": 4.1, "r²SCAN": 3.8, "PBEsol": 4.6, "LDA": 4.9}], "agreement": {"margin": 0.15, "all methods": {"on_each_member's_sign": {"agree": 4, "disagree": 0}, "on_each_pair's_order": {"agree": 6, "disagree": 0}}, "r²SCAN against r²SCAN+rVV10": {"on_each_member's_sign": {"agree": 4, "disagree": 0}, "on_each_pair's_order": {"agree": 6, "disagree": 0}, "mean_difference": -0.675, "mean_absolute_difference_as_percent_of_the_mean_size": 7.5, "mean_absolute_difference_in_changes_between_members_as_percent_of_their_mean_size": 6.2}, "PBEsol against r²SCAN+rVV10": {"on_each_member's_sign": {"agree": 4, "disagree": 0}, "on_each_pair's_order": {"agree": 6, "disagree": 0}, "mean_difference": 1.07, "mean_absolute_difference_as_percent_of_the_mean_size": 11.9, "mean_absolute_difference_in_changes_between_members_as_percent_of_their_mean_size": 12.1}, "LDA against r²SCAN+rVV10": {"on_each_member's_sign": {"agree": 4, "disagree": 0}, "on_each_pair's_order": {"agree": 6, "disagree": 0}, "mean_difference": 1.75, "mean_absolute_difference_as_percent_of_the_mean_size": 19.4, "mean_absolute_difference_in_changes_between_members_as_percent_of_their_mean_size": 17.0}}}, {"quantity": "the wurtzite phase's C33, in GPa", "methods_and_checks": ["DFT, for one domain at 0 K, from structures that the learned potential PET-MAD proposed. Each functional has its own relaxations. Against measurements, the stiffness of stress-free cells in r²SCAN+rVV10 had errors of −16 to +14% (19 values) in AlN and its alloys."], "members": [{"member": "Ti", "r²SCAN+rVV10": 297.0, "r²SCAN": 298.0, "PBEsol": 274.0, "LDA": 286.0}, {"member": "Zr", "r²SCAN+rVV10": 266.0, "r²SCAN": 266.0, "PBEsol": 242.0, "LDA": 253.0}, {"member": "Hf", "r²SCAN+rVV10": 266.0, "r²SCAN": 265.0, "PBEsol": 243.0, "LDA": 256.0}, {"member": "Si", "r²SCAN+rVV10": 389.0, "r²SCAN": 387.0, "PBEsol": 362.0, "LDA": 383.0}], "agreement": {"margin": 1.5, "all methods": {"on_each_member's_sign": {"agree": 4, "disagree": 0}, "on_each_pair's_order": {"agree": 5, "disagree": 0, "too_close_to_tell": 1}}, "r²SCAN against r²SCAN+rVV10": {"on_each_member's_sign": {"agree": 4, "disagree": 0}, "on_each_pair's_order": {"agree": 5, "disagree": 0, "too_close_to_tell": 1}, "mean_difference": -0.5, "mean_absolute_difference_as_percent_of_the_mean_size": 0.3, "mean_absolute_difference_in_changes_between_members_as_percent_of_their_mean_size": 2.5}, "PBEsol against r²SCAN+rVV10": {"on_each_member's_sign": {"agree": 4, "disagree": 0}, "on_each_pair's_order": {"agree": 5, "disagree": 0, "too_close_to_tell": 1}, "mean_difference": -24.2, "mean_absolute_difference_as_percent_of_the_mean_size": 8.0, "mean_absolute_difference_in_changes_between_members_as_percent_of_their_mean_size": 3.2}, "LDA against r²SCAN+rVV10": {"on_each_member's_sign": {"agree": 4, "disagree": 0}, "on_each_pair's_order": {"agree": 5, "disagree": 0, "too_close_to_tell": 1}, "mean_difference": -10.0, "mean_absolute_difference_as_percent_of_the_mean_size": 3.3, "mean_absolute_difference_in_changes_between_members_as_percent_of_their_mean_size": 5.5}}}]}